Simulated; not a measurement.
{"formula": "Zr2Fe2Ga", "space_group": "P4/mbm", "property": "magnetic ground state among collinear orders", "method": {"name": "r²SCAN", "program": "dft", "known_error": "On metals of V to Ni other than oxides and halides in our tests, it told rightly whether a magnet has a net moment or is an antiferromagnet in 82 of 96, made strong magnets' net moments 14% too large on average, and gave moments to 13 of 22 that have no magnetic order. Its competing phases and elements may have used any of our builds. Put on one zero, their energies agreed within 0.13 meV per atom in nine of ten, but about one magnetic run in fifty ended in another state."}, "notes": ["The moments are spins alone, and a site's is that within a sphere whose radius is about 0.4 of its atom's shortest bond.", "Moments that are too large can reverse the polarisation's sign, as they do in iron.", "r²SCAN puts the magnetic metals Cr, Fe and Co too low in energy beside many of their compounds, so one that has been made can seem unstable, most of all where that element is among its competing phases.", "In our tests r²SCAN made most magnetic metals' net moments too large, a few by over half. A weak moment can be several times too large, and even a large one may not be real."], "caution": "Some of these results are doubtful; see the notes after them.", "structure": {"cell": {"a": 6.93, "c": 3.512}, "sites": [["Zr", "4g", 0.1816, 0.6816, 0], ["Fe", "4h", 0.3858, 0.8858, 0.5], ["Ga", "2b", 0, 0, 0.5]], "relaxed_in": "r²SCAN", "starting_structure": "a guess, made by putting other elements into a known structure and scaling its cell"}, "values": {"magnetic_order": "ferromagnetic", "kind_of_order_is_decided_in_this_method": true, "net_moment_μB_per_formula_unit": 3.25, "magnetisation_T": 0.45, "site_moments_μB": {"Zr": -0.32, "Fe": 2.21}, "spin_polarisation_at_fermi_level_percent": -12, "list_of_orders": [{"order": "parallel spins", "energy_meV_per_magnetic_atom": 0}, {"order": "spins opposed in none of the Fe–Fe pairs at 2.24 Å, half at 3.51 Å and none at 3.94 Å", "energy_meV_per_magnetic_atom": 28}, {"order": "spins opposed in none of the Fe–Fe pairs at 2.24 Å, none at 3.51 Å and half at 3.94 Å", "energy_meV_per_magnetic_atom": 33}, {"order": "spins opposed in none of the Fe–Fe pairs at 2.24 Å, all at 3.51 Å and all at 3.94 Å", "energy_meV_per_magnetic_atom": 83}, {"order": "spins opposed in all of the Fe–Fe pairs at 2.24 Å, none at 3.51 Å and half at 3.94 Å", "energy_meV_per_magnetic_atom": 214}]}, "ground_state": {"method": "r²SCAN", "program": "dft", "energy_above_hull_meV_per_atom": 227}, "notes_on_the_results": {"notes": ["By their coarse meshes of k-points, the list's energies can be several meV off.", "The polarisation is averaged over about 0.1 eV, and is negative since it favours the minority spin.", "The opposed moments on Zr are too small to count in the order's name, and over 0.5 μB they would make it ferrimagnetic.", "This is the lowest state found from 24 collinear starts. The list's distances and energies, per Fe, are from rougher runs with fewer k-points, on the structure relaxed from parallel spins. With the two compared states relaxed and with the full k-points, the best other state lies 5.9 meV per Fe higher. The best other state turns over less often than the simplest orders do, as with two layers up and two down, or unevenly, as with one spin in four. Against parallel spins, the lowest of the simplest lies at +22 meV per Fe with the full k-points. The list leaves out further states, from +93 up.", "The best other state, which lay at +28 meV per Fe in the rougher runs, has relaxed into a structure that differs from the ground state's by a strain of up to 7.7% and shifts of up to 0.07 Å. A start with parallel spins that is relaxed from there reaches no clearly lower form."]}}